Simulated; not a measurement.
{"material": "amorphous Si₅₀Y₃₂Al₁₈ oxide", "nominal_atomic_percent": {"Al": 6.55, "O": 63.64, "Si": 18.18, "Y": 11.64}, "how_its_cells_were_made": "The learned potential PET-MAD-S 1.6 cooled 6 melts of about 99 atoms (starting temperature 3900 to 4200 K) at 87 to 92 K/ps, with its pressure corrected to DFT's, to 45% of their starting temperature, and then to 300 K in a few ps. VASP, in r²SCAN+rVV10 without spin, then relaxed each glass's atoms and volume at 0 K. Springs kept the hot anions from pairing. So fast a quench leaves more disorder than a real glass has, and the composition may really crystallise or unmix.", "cell": "Number 5 of 6. One cell's values scatter about the glass's.", "atoms_in_the_cell": {"Al": 6, "O": 63, "Si": 18, "Y": 12}, "structure": {"method": "A learned potential's quench, last relaxed in r²SCAN+rVV10 by our DFT code.", "cubic_cell_side_angstrom": 10.971, "positions_angstrom": {"Al": [[1.1, 3.77, 7.84], [9.32, 9.81, 10.9], [6.95, 4.41, 8.22], [1.37, 2.85, 10.7], [7.05, 0.04, 1.95], [8.82, 8.73, 2.73]], "O": [[2.33, 1.42, 10.28], [10.76, 9.0, 9.74], [4.97, 1.85, 10.96], [4.82, 7.89, 3.75], [3.47, 1.36, 3.52], [0.27, 10.61, 6.81], [2.19, 10.04, 8.53], [4.25, 4.87, 2.09], [3.57, 5.34, 10.63], [1.84, 6.0, 1.8], [3.79, 7.88, 1.26], [9.17, 10.83, 9.3], [1.15, 2.01, 7.59], [5.71, 9.99, 2.39], [6.05, 3.53, 4.11], [6.37, 7.02, 10.72], [6.9, 10.79, 8.26], [10.74, 10.69, 0.6], [9.75, 4.79, 1.05], [3.86, 5.57, 7.98], [9.51, 6.68, 5.62], [0.74, 7.59, 7.77], [8.52, 4.04, 5.68], [1.26, 1.28, 4.98], [7.58, 1.48, 4.87], [1.74, 4.8, 6.64], [2.53, 9.9, 4.45], [6.53, 1.69, 2.41], [2.37, 3.45, 1.07], [3.66, 3.16, 9.0], [4.37, 0.6, 8.78], [8.77, 9.21, 7.06], [8.03, 5.79, 8.84], [4.23, 9.12, 9.86], [7.73, 10.83, 0.36], [1.29, 0.29, 2.58], [10.74, 2.21, 10.35], [8.48, 3.27, 2.95], [2.33, 9.98, 0.48], [5.8, 4.47, 9.5], [10.32, 4.11, 7.6], [9.25, 8.45, 1.07], [10.62, 6.47, 9.81], [9.73, 8.96, 4.29], [4.01, 4.65, 5.4], [6.32, 5.93, 5.12], [6.29, 7.33, 7.94], [7.3, 5.18, 1.97], [7.99, 3.16, 0.14], [8.11, 8.46, 9.37], [0.98, 7.58, 4.81], [8.31, 10.42, 2.99], [9.86, 1.78, 6.33], [2.01, 7.64, 10.29], [9.85, 6.78, 3.15], [6.05, 3.96, 6.84], [7.25, 7.86, 2.98], [1.17, 4.17, 9.55], [3.23, 7.06, 5.95], [8.17, 3.03, 8.22], [0.89, 8.64, 2.1], [6.54, 9.39, 5.0], [4.14, 9.4, 7.13]], "Si": [[8.16, 9.86, 8.41], [9.18, 3.2, 6.84], [0.68, 7.71, 9.39], [3.14, 8.64, 0.0], [0.46, 1.17, 6.37], [3.14, 5.52, 6.49], [8.34, 4.05, 1.45], [7.04, 7.15, 9.32], [10.39, 7.5, 4.53], [3.84, 1.74, 9.79], [6.06, 8.92, 3.53], [5.62, 4.49, 5.41], [4.22, 4.67, 9.29], [3.81, 10.04, 8.57], [1.01, 10.14, 1.47], [7.24, 2.44, 3.69], [2.22, 0.45, 3.91], [2.93, 5.0, 1.14]], "Y": [[10.81, 6.78, 1.13], [8.21, 5.49, 4.13], [2.62, 7.81, 3.3], [9.52, 7.16, 7.69], [1.92, 9.01, 6.47], [7.14, 1.36, 9.88], [5.67, 6.62, 1.66], [4.43, 2.58, 2.15], [5.34, 7.87, 6.15], [0.51, 0.25, 9.34], [8.47, 10.57, 5.25], [9.8, 4.13, 9.86]]}}, "density": {"method": "The volume that VASP's r²SCAN+rVV10 gave after the learned potential's quench.", "known_error": "It was 4% from the measured density (root mean square) in 45 oxide glasses and dense films.", "g_per_cm3": 3.45}, "thermal_conductivity": {"method": "Calculated by the harmonic theory of Allen and Feldman, in r²SCAN+rVV10 without spin, by our plane-wave PAW DFT code. That relaxed the cell's atoms again at its volume, to 0.003 eV/Å, and found its force constants by perturbation theory, at 500 eV and Γ. They were interpolated to 4×4×4 wavevectors, with the long-ranged forces of the Born charges. A mode's diffusivity sums its couplings to the others by the heat flux, and we gave that sum's delta function a Gaussian's standard deviation of 1.4 meV, which is four spacings of the lower half of the modes. The modes have Bose–Einstein statistics, and the structure is frozen at every temperature. Anharmonicity, the long free paths of sound waves, any electrons' heat and a film's interfaces are left out.", "known_error": "It usually reads low, and it failed its check on films. For about 55 bulk oxide glasses at room temperature, it gave a median 0.8 of the measured value, and 0.65 to 1.1 for eight in ten. About a quarter of those were measured as diffusivities, which we multiplied by our own heat capacities. For 19 oxide and nitride films the median was 0.8 too, but that range was 0.5 to 1.6, and it predicted the changes between one laboratory's films no better than assuming none. In–Zn and In–Ga–Zn oxides read 0.45 to 0.75, and no oxide of Hf or Zr could be checked. Other temperatures are nearly unchecked, and the cold values can be much lower still, as Si₃N₄'s was at 100 K.", "at_300_k_w_per_m_k": 0.715, "along_x_y_and_z_at_300_k_w_per_m_k": [0.69, 0.724, 0.731], "by_temperature_w_per_m_k": {"100 K": 0.385, "150 K": 0.516, "200 K": 0.605, "250 K": 0.668, "300 K": 0.715, "400 K": 0.778, "500 K": 0.818, "600 K": 0.843}}, "dielectric_response": {"method": "Perturbation theory in r²SCAN+rVV10 by our DFT code, on a shifted 2×2×2 mesh, with the ions' part from the harmonic modes at Γ. One soft mode can dominate that part in a cell.", "known_error": "These weren't themselves checked against measurements. In 356 oxide cells both constants were a median 2% above those of a method in VASP, whose static constant erred by about 25% against measured oxides. That one was 1.6 to 1.8 times too high for five of nine films with much La or Zr, and only 0.4 to 0.6 of the four highest measured constants, those of Nb₂O₅, SrTa₂O₆, LaLuO₃ and a bismuth borate.", "electronic_dielectric_constant": 2.82, "static_dielectric_constant": 9.11, "mean_born_charges_e": {"Al": 2.68, "O": -1.86, "Si": 3.16, "Y": 3.68}}, "run_times": ["r²SCAN+rVV10 relaxation, perturbation theory with a field and Allen–Feldman sums in our DFT code (99 atoms): 374 s on 16 vCPUs (AMD EPYC)."]}